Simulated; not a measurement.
{"formula": "Zn2SnSiN4", "space_group": "Pmn2_1", "property": "point defect", "of": {"defect": "Li on Zn's site"}, "method": {"name": "HSE06 supercell at one k-point, with the atoms held where r²SCAN left them after a search in PBEsol, and corrected for its size", "program": "VASP 6.6.1, with our DFT code for the band gap and the permittivities, and pydefect 0.10.1 for the correction", "known_error": "Only two deep acceptors' levels were checked, which were 0.06 and 0.13 eV deeper than measured; it binds localised holes less deeply than our study in r²SCAN, by up to 2 eV in the widest gaps."}, "notes": ["Charges from +1 to −1 were calculated, in a supercell of 64 atoms whose images lie 10.0 Å apart. There, at one mean-value k-point, away from Γ, VASP relaxed nine defect structures with PBEsol, and then, with r²SCAN, the best at each charge that the defect held. A relaxation stops, often at its first step in the second functional, once it is predicted to gain under 4 meV more in the first or 8 meV in the second, and that gain is counted. One that runs out of steps may have up to 50 meV left. The size correction (after Kumagai and Oba) uses a static permittivity of 9.6 to 11.1 by axis.", "Only the nearest neighbours are listed, so longer bonds may be left out.", "The remaining notes are on the crystal's structure and ground state.", "The gap in r²SCAN is typically 20 to 30% too narrow, by our tests."], "caution": "Some of these results are doubtful; see the notes after them.", "values": {"host_band_gap_eV": 2.55, "stable_charges": [0, -1], "further_charges_may_be_stable": true, "transition_levels": [{"charges": "0/-1", "above_valence_band_eV": 0.41, "below_conduction_band_eV": 2.15}]}, "structure": {"cell": {"a": 6.348, "b": 5.623, "c": 5.256}, "sites": [["Zn", "4b", 0.2486, 0.1654, 0], ["Sn", "2a", 0, 0.347, 0.5001], ["Si", "2a", 0, 0.6733, 0.0013], ["N", "2a", 0, 0.3771, 0.8934], ["N", "2a", 0, 0.6765, 0.3331], ["N", "4b", 0.2246, 0.8224, 0.8881]], "relaxed_in": "r²SCAN", "starting_structure": "a calculated one from the Alexandria database"}, "ground_state": {"method": "r²SCAN", "program": "our DFT code", "energy_above_hull_meV_per_atom": 21, "magnetic_order": "none"}, "notes_on_the_results": {"notes": ["VASP then ran HSE06 on two of the defect's structures and on the perfect cell, with the atoms held. Those are the states that were stable in r²SCAN or might become so, and the hybrid hasn't tested any other charge. The valence-band top is the perfect cell's highest level, moved by r²SCAN's step from its k-point to the true top, and the gap of 2.6 eV is HSE06's by our DFT code. These values leave out spin–orbit coupling, which hardly changes the ground state's gap.", "As the Fermi level rises through the gap, the defect's charge goes from 0 to −1. (0/−1) lies 0.41 eV above the valence-band top and 2.15 eV below the conduction-band bottom. No positive state was found to be stable in the gap (but no starting structure put a second hole into the first one's distortion).", "Counting from the valence-band top, the study from r²SCAN's energies, in the same gap, has (0/−1) at 0.44 eV. That study's energy at a charge of 0 isn't plain r²SCAN's, whose self-interaction tends to spread a carrier. The trapped hole's energy is taken from its orbital, as calculated in the same structure without that carrier.", "At a charge of −1, it has 4 N at 2.04 to 2.08 Å, where Zn had 4 N at 2.02 to 2.05 Å. At a charge of 0, with one unpaired electron and 57% of the atoms' spin on one N, it has 4 N at 1.98 to 2.38 Å, where Zn had 4 N at 2.02 to 2.05 Å.", "With self-interaction taken out, the study in r²SCAN traps a hole 0.44 eV from the valence-band top, at a charge of 0. Methods can differ by half an eV or more on such a carrier, even on one structure.", "HSE06 often makes so wide a gap too narrow, by a few tenths of an eV or, in the widest, by over 2 eV, so levels may lie further from one edge or both than is given, and one just inside the true gap may be missed."]}, "run_times": {"this_property": ["Our DFT code, r²SCAN single point (16 atoms, 48 k-points): 18 s on 4 vCPUs (Intel Xeon Platinum 8124M).", "Our DFT code, HSE06 single point (16 atoms, 54 k-points): 41 s on 16 vCPUs (AMD EPYC).", "Our DFT code, r²SCAN single point with band energies (16 atoms, 108 k-points, bands at 4 k-points): 18 s on 4 vCPUs (AMD EPYC).", "Our DFT code, r²SCAN DFPT Γ-point phonons, permittivity and Born charges with their ground state (16 atoms, 96 k-points, further k-points of its own for the field's response): 69 s on 16 vCPUs (AMD EPYC).", "pydefect, finite-size charge corrections, 13 runs: 2 to 3 s each on 4 vCPUs, summing to 28 s.", "Its runs, timed or not, include those on the perfect crystal, and the semilocal search for the defect's structures."]}}